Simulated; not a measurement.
{"formula": "Eu2FeH6", "space_group": "Fm-3m", "property": "magnetic ordering temperature, exchange couplings and magnons", "method": {"name": "r²SCAN+U (U = 5.4 eV on Eu) linear response, with a classical Monte Carlo", "program": "The DFT code and UppASD 6.0.2", "known_error": "It gave 0.5 to 2.9 times the measured one, and came within a quarter for none."}, "notes": ["The spins are turned slightly, with all the electrons free to relax, and the energy is mapped on E = −Σ J e·e over pairs of unit vectors, so a positive J favours parallel spins.", "The magnons are from linear spin-wave theory without anisotropy.", "The Curie–Weiss temperature is much rougher than an ordering temperature, and can have the wrong sign where couplings compete.", "A coupling's neighbours are the number of such pairs that an atom of its first site has, on average.", "With the same couplings, quantum spins S would have mean-field and Curie–Weiss temperatures (S + 1)/S times as large as these classical ones.", "The model leaves out the spins' dipolar energy, which matters where they order at a few kelvin.", "With a U the couplings and magnons may still be too strong. Classical spins order too low, which can hide that in the temperature.", "The remaining notes are on the crystal's structure and ground state.", "r²SCAN can make the volume of a compound of divalent Eu 5% too small.", "r²SCAN puts europium's filled 4f states too high, so the real gap may be much wider than r²SCAN's.", "r²SCAN can choose the wrong magnetic order, or give one to a crystal that really has none."], "structure": {"cell": {"a": 7.264}, "sites": [["Eu", "8c", 0.25, 0.25, 0.25], ["Fe", "4a", 0, 0, 0], ["H", "24e", 0.2225, 0, 0]], "relaxed_in": "r²SCAN", "starting_structure": "a calculated one from the Materials Project"}, "values": {"curie_temperature_K": 59, "mean_field_temperature_K": 73, "curie_weiss_temperature_K": 73, "model_keeps_the_order": true, "magnon_bandwidth_meV": 8.5, "spin_wave_stiffness_meV_Å2": 16, "exchange_stiffness_pJ_per_m": 0.93, "mean_spins_with_what_they_induce_μB": {"Eu": 7.0}, "chief_couplings": [{"pair": "Eu–Eu", "distance_Å": 3.63, "neighbours": 6, "J_meV": 2.27}, {"pair": "Eu–Eu", "distance_Å": 5.14, "neighbours": 12, "J_meV": 0.34}, {"pair": "Eu–Eu", "distance_Å": 6.29, "neighbours": 4, "J_meV": 0.32}, {"pair": "Eu–Eu", "distance_Å": 6.29, "neighbours": 4, "J_meV": -0.01}]}, "ground_state": {"method": "r²SCAN", "program": "dft", "energy_above_hull_meV_per_atom": 0, "magnetic_order": "ferromagnetic"}, "notes_on_the_results": {"notes": ["Europium's couplings are weak, so they can be sensitive to the PAW data, to the U, and to the orbitals on which that acts, which here are orthogonalised pseudo-atomic ones.", "In this calculation it is an insulator.", "All of one atom's couplings add up to: Eu +18.9 meV. The model fades them out between 7 and 14 Å, and each sum is of the faded ones, though the chief couplings are given whole.", "In the model this order is stable against every small turn, so no spiral, canting or other order lies lower.", "The response is on a k-mesh of 216 points, with a smearing of 0.05 eV."]}, "run_times": {"this_property": ["r²SCAN+U single point (9 atoms, 6×6×6 k-mesh, spin-polarised, light settings): 7 s on 4 vCPUs (AMD EPYC).", "r²SCAN+U single point with exchange couplings (9 atoms, 6×6×6 k-mesh, spin-polarised): 5.1 min on 4 vCPUs (Intel Xeon).", "UppASD, classical Heisenberg Monte Carlo temperature scan with the model's ground state and spin waves (2 spins and 250 couplings per cell, supercells of some thousands of spins): 2.0 min on 2 vCPUs (AMD EPYC).", "Together these used 25 vCPU-minutes."]}}